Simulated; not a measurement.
{"property": "capture of carriers at a defect's level", "host": "monoclinic HfO₂", "formula": "HfO2", "space_group": "P2_1/c", "defect": "Ca on a site of Hf next to S on a site of O", "symbol": "Ca_Hf–S_O", "level": "(0/-1)", "lies_on": "site 2 of O's 2 kinds (3 Hf at a mean 2.08 Å in the crystal)", "method": "Every value is calculated by DFT, and not measured, in our plane-wave PAW DFT code. Each is under its method's name: the screened hybrid HSE06; DD-r²SCAN, which is r²SCAN with a share of 1/ε∞ = 0.22 of unscreened exact exchange; the middle-range hybrid HISS; or plain r²SCAN, whose gap is too narrow. The cell has 144 sites, on r²SCAN's lattice, with one mean-value k-point and smooth cutoffs centred on 510 eV (HSE06 and HISS) and 540 eV (DD-r²SCAN and r²SCAN). Each charge's start came from a search of many sites, shapes and spins in r²SCAN and HSE06, on an earlier build. HSE06 relaxed those starts. To find two states that a downhill path joins, one charge's structure is then given the other charge and relaxed. Each method relaxed both states at those spins, and followed each along the line through the minima, with closed shells kept unpolarised. Lower electronic states were searched for at both minima's structures, and not at the other points. The points take a looser SCF tolerance than the default, which moved a test's energy by under 0.2 meV. Where the carrier leaves its orbital on the defect, the difference of the two curves is extended as a straight line. Levels have Kumagai and Oba's correction (Phys. Rev. B 89, 195205), and count from that method's own band edges. The ions beyond the cell are added, as a second vibration that a point charge displaces, to the relaxation energies, Huang–Rhys factors, light, barriers and cross-sections. Cross-sections follow Alkauskas, Yan and Van de Walle (Phys. Rev. B 90, 075202), on each method's anharmonic curves. All take HSE06's electron–phonon coupling with the bands within 26 meV of the edge, uncorrected for the cell's charge, and a point charge's Sommerfeld factor at HSE06's harmonic mean mass. That analysis is by our own code. There is no spin–orbit coupling, dispersion term, vibrational entropy or narrowing of the gap by vibrations.", "lab_check": {"result": "This kind missed most of the marks that were set before it was compared with measurements. Only its levels passed. The figures are HSE06's, mostly for Si, Ge and GaN, and no gate oxide or silicon nitride was checked.", "levels": "Passed in HSE06 and DD-r²SCAN, and missed in the other two. 55 of 57 were found, and missed by 0.13 eV on average (10% of the gap), and by up to 0.67. DD-r²SCAN's missed by 0.13, HISS's by 0.18 and r²SCAN's by 0.28. Differences within a host missed by 0.14 eV, which is 90% of their mean size, though those over 0.2 eV had the right sign in 93% of pairs. The only three in oxides (Ga₂O₃ and ZnO) were all about 0.4 eV too shallow (34 to 71% of their depth). HSE06's gaps of GaN and AlN are 8% too narrow, and the other hybrids' 5 to 16% too wide. Oxides' gaps may be further off.", "relaxation_energies": "Missed. 20 were too large by 0.17 eV on average (53% of the measured mean), as an offset and not a factor, and the other hybrids' were larger still. In GaN about 0.07 eV of that comes from how the measured ones are defined. Changes within a host were good to 28%, and those over 0.1 eV had the right sign in 96% of pairs. Ten phonon energies were 37% too low, largely as they leave out the ions beyond the cell.", "light": "Missed. All 16 energies were too low, by 0.45 eV on average (17%; DD-r²SCAN's missed by 12% and HISS's by 11%) and by up to 1.3 in ZnO, though changes over 0.2 eV within a host all had the right sign. Ten widths in GaN were within 11% on average, but their order was unreliable.", "cross_sections": "Missed badly. 30 of 44 got a value. The 16 that release under three times their relaxation energy were off by a median factor of 10, and by up to 10⁵. The other 14 were off by a median factor of about 6,000, and by up to 10¹⁰ or more, nearly all too low, as were all 7 at attractive centres.", "barriers": "Missed. The cross-sections' own had a value for only 11, which missed by 0.02 eV on average, or as much as their size. Of the 16 classical barriers on the curves, 8 were under 0.1 eV, and the rest were 0.12 to 2.3 eV. So a high barrier or a small cross-section here doesn't show that the real capture is slow."}, "known_error": "A random sample, of 69 levels of 25 defects, was repeated in HSE06 in a cell about twice as large, at one k-point. In gaps over 2 eV the levels moved by 0.3% of the gap on average, the relaxation energies by 1.5% of their mean and the barriers by 5% of theirs. In narrower gaps those were 1.3%, 7% and 27%, the last mostly in a few cases. Cross-sections typically moved under twofold, but at worst by over 10⁵ (in Ge). By the later, fuller set of those repeats, about one in nine distances between the minima, and one in seven Huang–Rhys factors, moved by 10% or more. Searching 26 crossings in all coordinates changed their barriers by about 20% of their mean, and lowered 5 by over 0.1 eV. In a small cell, VASP's HSE06 repeated 172 sums of the two relaxation energies to 0.3% of their mean in the wider gaps, and to 0.5% in the narrower. In one more it ended in another electronic state, and was 55% higher. A barrier that rests on an extended curve is rough. Searching 61 defects again, with three times the random moves, found a lower state at 7 of their 183 stable charges (4%).", "definitions": "Q is the mass-weighted distance along the straight line from the higher charge's minimum (x = 0) to the lower's (x = 1). A charge's relaxation energy is its energy at the other's structure above its own minimum. Its phonon energy is from the cell's curvature along Q about that minimum, and its Huang–Rhys factor counts the phonons in its relaxation. A barrier on the curves is the least classical energy at which the two states meet, with the carrier at its band's edge. Tunnelling or a crossing off the line can make a real activation energy far lower, and a repulsive centre's field adds to it. Marcus's is (released − λ)²/4λ, for the mean relaxation energy λ, where the two are within twofold. A capture is inverted if it releases more than the final charge's relaxation energy. Light's energies are vertical ones, between the level and that band's edge. They're given where they lie in the gap and both charges keep the carrier on the defect, and don't show that it glows. A width is at half height, for a Gaussian. It takes one vibration along the line for all those in the cell, and so is narrower than they would give wherever soft and stiff ones both take part. A cross-section is for direct capture by many phonons alone, into one final structure, and is the coefficient over √(3kT/m), with the density-of-states mass. It leaves out capture through excited or hydrogen-like states, other vibrations, Auger capture and light, so a real one can be far larger. The carrier is taken to be in its band, though many oxides trap holes by themselves. A host's atom between the sites, with an empty site beside it, has sometimes just swung aside by about 1 Å, with its bonds whole. A small v is a vacancy.", "notes_with_values_in_HSE06_unless_they_name_another_method": ["In this host HSE06 traps a hole with no defect, about 0.11 eV from its band's edge. So a defect binds one only by as much as its level is deeper than that.", "Some of these results are doubtful; see the notes after them."], "band_gap_eV": {"HSE06": 5.72, "DD-r²SCAN": 6.58, "HISS": 6.58, "r²SCAN": 4.59}, "level_above_valence_band_eV": {"HSE06": 3.33, "DD-r²SCAN": 3.67, "HISS": 3.94, "r²SCAN": 2.39}, "distance_between_the_minima_u½Å": {"HSE06": 3.88, "DD-r²SCAN": 3.94, "HISS": 3.93, "r²SCAN": 4.04}, "longest_move_of_an_atom_Å": {"HSE06": 0.42, "DD-r²SCAN": 0.42, "HISS": 0.43, "r²SCAN": 0.41}, "part_of_each_relaxation_energy_from_ions_beyond_the_cell_eV": 0.28, "states": [{"charge": 0, "net_spin_μB": 0, "structure_in_HSE06": "One Ca lies on a 7-fold site of Hf, with 6 O at 2.15 to 2.39 Å and 1 S at 2.66 Å. One S lies between the sites, with 1 O at 1.68 Å, 3 Hf at 2.52 to 2.68 Å and 1 Ca at 2.66 Å. A 3-fold site of O is empty, 2.32 Å from the Ca and 1.31 Å from the S. Those two atoms are 2.66 Å apart.", "relaxation_energy_eV": {"HSE06": 2.36, "DD-r²SCAN": 2.47, "HISS": 2.72, "r²SCAN": 1.97}, "phonon_energy_meV": {"HSE06": 56, "DD-r²SCAN": 57, "HISS": 60, "r²SCAN": 51}, "Huang_Rhys_factor": {"HSE06": 40.0, "DD-r²SCAN": 42.0, "HISS": 44.0, "r²SCAN": 36.0}}, {"charge": -1, "net_spin_μB": 1, "structure_in_HSE06": "One Ca lies on a 7-fold site of Hf, with 6 O at 2.19 to 2.40 Å and 1 S at 2.68 Å. One S lies between the sites, with 8 O at 2.36 to 3.02 Å, 3 Hf at 2.44 to 2.69 Å and 1 Ca at 2.68 Å. A 3-fold site of O is empty, 2.28 Å from the Ca and 1.13 Å from the S. Those two atoms are 2.68 Å apart. Only an atom's twelve nearest neighbours are counted, and others may be as near as the last.", "relaxation_energy_eV": {"HSE06": 2.35, "DD-r²SCAN": 2.48, "HISS": 2.56, "r²SCAN": 2.27}, "phonon_energy_meV": {"HSE06": 32, "DD-r²SCAN": 32, "HISS": 33, "r²SCAN": 30}, "Huang_Rhys_factor": {"HSE06": 67.0, "DD-r²SCAN": 72.0, "HISS": 72.0, "r²SCAN": 69.0}}], "electron_capture": {"reaction": "Ca_Hf–S_O(0) + e⁻ → Ca_Hf–S_O(-1)", "centre": "neutral", "energy_released_eV": {"HSE06": 2.39, "DD-r²SCAN": 2.91, "HISS": 2.64, "r²SCAN": 2.19}, "barrier_rests_on_an_extended_curve_in": "HSE06, DD-r²SCAN, HISS and r²SCAN", "barrier_on_the_curves_eV": {"HSE06": 0.0, "DD-r²SCAN": 0.02, "HISS": 0.0, "r²SCAN": 0.0}, "Marcus's_barrier_eV": {"HSE06": 0.0, "DD-r²SCAN": 0.02, "HISS": 0.0, "r²SCAN": 0.0}, "emitted_light_eV": {"DD-r²SCAN": 0.44, "HISS": 0.08}, "absorbed_light_that_frees_the_carrier_eV": {"HSE06": 4.75, "DD-r²SCAN": 5.38, "HISS": 5.36, "r²SCAN": 4.16}, "direct_multiphonon_cross_section_at_300_K_cm²": {"HSE06": 7.5e-16, "DD-r²SCAN": 4.6e-16, "HISS": 7.4e-16, "r²SCAN": 7.5e-16}, "its_range_among_the_hybrids_in_decades": 0.2, "in_HSE06": {"coupling_eV_per_u½Å": 0.005, "coupling_taken_at": "Ca_Hf–S_O(-1)", "Sommerfeld_factor_at_300_K": 1.0, "coefficient_at_300_K_cm³_per_s": 7e-09, "cross_section_cm²": {"150 K": 1.2e-15, "450 K": 5.4e-16}, "its_activation_energy_near_300_K_eV": -0.02}}, "hole_capture": {"reaction": "Ca_Hf–S_O(-1) + h⁺ → Ca_Hf–S_O(0)", "centre": "attractive", "energy_released_eV": {"HSE06": 3.33, "DD-r²SCAN": 3.67, "HISS": 3.94, "r²SCAN": 2.39}, "barrier_on_the_curves_eV": {"r²SCAN": 0.06}, "Marcus's_barrier_eV": {"HSE06": 0.1, "DD-r²SCAN": 0.14, "HISS": 0.16, "r²SCAN": 0.01}, "emitted_light_eV": {"HSE06": 0.97, "DD-r²SCAN": 1.2, "HISS": 1.21, "r²SCAN": 0.42}, "its_width_at_0_K_eV": {"HSE06": 0.54, "DD-r²SCAN": 0.55, "HISS": 0.58}, "absorbed_light_that_frees_the_carrier_eV": {"HSE06": 5.68, "DD-r²SCAN": 6.14, "HISS": 6.49}, "doubts_on_the_cross_section": "In r²SCAN the curves cross close to the minimum at which the coupling was taken, where a coupling that is linear in the move vanishes, so the cross-section may be off tenfold or more, mostly by being too small. With the coupling at Ca_Hf–S_O(0) instead, HSE06 gives 1.3e-16 cm², though that coupling may be another orbital's. An attractive centre often captures much faster through its hydrogen-like states.", "direct_multiphonon_cross_section_at_300_K_cm²": {"HSE06": 6.2e-18, "DD-r²SCAN": 4.9e-19, "HISS": 8.5e-19, "r²SCAN": 2.7e-16}, "its_range_among_the_hybrids_in_decades": 1.1, "in_HSE06": {"coupling_eV_per_u½Å": 0.0093, "coupling_taken_at": "Ca_Hf–S_O(-1)", "Sommerfeld_factor_at_300_K": 15.0, "coefficient_at_300_K_cm³_per_s": 4.1e-11, "cross_section_cm²": {"150 K": 3.1e-18, "450 K": 1.4e-17}, "its_activation_energy_near_300_K_eV": 0.04}}, "agreement_between_methods": {"the_level_lies": {"in the gap's upper half": "HSE06, DD-r²SCAN, HISS and r²SCAN"}, "the_lower_barrier_on_the_curves_is": {"the electron's": "HSE06, DD-r²SCAN, HISS and r²SCAN"}, "the_electron's_capture_is": {"inverted": "HSE06, DD-r²SCAN and HISS", "not inverted": "r²SCAN"}, "the_hole's_capture_is": {"inverted": "HSE06, DD-r²SCAN, HISS and r²SCAN"}, "range_of_λ_among_the_hybrids_as_percent_of_its_mean": 11}, "atoms_in_HSE06": {"orbital_that_takes_the_carrier": "By Löwdin's projections at x = 0.5 and one k-point, which can make like atoms differ, it has 48% on S1 (mostly p) and 25% on O1 (mostly p), and 2% on the half of the atoms that is furthest from the defect.", "bonds_and_near_distances_that_change_most_Å_from_0_to_-1": ["O1–S1 1.676 → 2.358", "Hf4–O1 2.467 → 2.064", "Hf1–S1 2.685 → 2.551", "Hf3–O1 2.113 → 2.004", "Hf3–O10 2.161 → 2.263", "Hf3–S1 2.593 → 2.693"], "columns": "atom | place at x = 0, in Å from the defect's middle | move to x = 1, in Å | moments at x = 0 and 1, in μB | Bader charges likewise", "nearest_atoms": ["Ca1 | -0.76 -0.91 -1.09 | 0.06 0.09 -0.02 | 0.00 0.03 | 1.57 1.57", "S1 | 0.66 0.94 0.21 | 0.02 -0.09 0.27 | 0.00 0.53 | -0.10 -0.74", "O1 | 0.63 0.80 -1.46 | 0.01 -0.03 -0.42 | 0.00 0.20 | -1.27 -1.25", "O2 | -1.42 -2.31 -2.57 | 0.02 0.02 0.00 | 0.00 0.00 | -1.40 -1.40", "O3 | 1.20 -1.84 -0.64 | 0.00 -0.04 0.02 | 0.00 0.01 | -1.35 -1.35", "O4 | -1.86 -2.34 0.23 | 0.03 0.02 -0.01 | 0.00 0.00 | -1.40 -1.40", "Hf1 | 1.99 -1.21 1.10 | 0.01 -0.02 0.01 | 0.00 0.01 | 2.68 2.67", "Hf2 | -1.29 1.62 1.65 | -0.01 0.01 0.02 | 0.00 0.02 | 2.68 2.67", "O5 | -1.79 0.42 -2.72 | -0.06 0.01 -0.02 | 0.00 0.00 | -1.41 -1.41", "O6 | -2.27 0.50 0.10 | -0.01 0.02 0.00 | 0.00 0.01 | -1.41 -1.41", "O7 | -0.26 0.66 3.23 | -0.04 0.07 0.10 | 0.00 0.02 | -1.38 -1.37", "O8 | 0.50 2.74 2.01 | -0.03 0.08 0.05 | 0.00 0.08 | -1.35 -1.33", "O9 | 3.15 0.42 -0.11 | -0.01 -0.02 0.00 | 0.00 0.00 | -1.39 -1.39", "Hf3 | 2.39 1.97 -1.43 | -0.14 -0.07 -0.02 | 0.00 0.00 | 2.72 2.73", "O10 | 3.41 2.97 0.19 | -0.04 -0.01 0.01 | 0.00 0.00 | -1.41 -1.41", "Hf4 | -0.26 1.51 -3.65 | 0.05 -0.05 0.03 | 0.00 0.02 | 2.77 2.76"]}, "curves_in_HSE06": {"columns": "x | Q in u½Å | the cell's energy in eV above its own minimum, of Ca_Hf–S_O(0) | of Ca_Hf–S_O(-1). Brackets mark a point that the curve leaves out, as one charge's electrons are changing their state there or before it, and a dash one that wasn't obtained.", "points": ["-0.51 | -1.97 | 2.668 | –", "-0.40 | -1.57 | 1.454 | –", "-0.29 | -1.12 | 0.632 | –", "-0.20 | -0.77 | 0.266 | (2.787)", "0.00 | 0.00 | 0.000 | (2.066)", "0.25 | 0.97 | 0.256 | 1.168", "0.50 | 1.94 | 0.799 | 0.498", "0.75 | 2.91 | 1.432 | 0.118", "1.00 | 3.88 | 2.075 | 0.000", "1.27 | 4.92 | 2.791 | 0.134", "1.56 | 6.06 | 3.734 | 0.642", "1.80 | 7.00 | 4.777 | 1.458", "2.03 | 7.85 | (6.097) | 2.652"]}, "host_crystal": {"primitive_cell_Å": ["5.1136 0.0000 -0.0068", "0.0000 5.1816 0.0000", "-0.8647 0.0000 5.2237"], "supercell_matrix": [[-1, 2, -1], [1, 2, 1], [2, -1, -1]], "nearest_image_Å": 12.4, "means_over_directions_in_r²SCAN": {"optical_permittivity": 4.55, "static_permittivity": 17.6, "mean_longitudinal_optical_phonon_meV": 83}, "masses_of_one_band_and_valley_in_HSE06": {"electron": {"density_of_states": 1.6, "harmonic_mean": 1.3}, "hole": {"density_of_states": 3.1, "harmonic_mean": 2.7}}}, "notes_on_the_results": {"notes_with_values_in_HSE06_unless_they_name_another_method": ["In Ca_Hf–S_O(0), S has left its site.", "At the other charge's structure Ca_Hf–S_O(0) has a lower electronic state than the one whose values are given: by 0.08 eV in DD-r²SCAN (net spin 0 μB) and 0.06 eV in HISS (net spin 0 μB).", "This Ca_Hf–S_O(-1) lies 0.11 eV above the lowest that was found at that charge, and so is metastable. The level between the two charges' lowest states is at 3.22 eV from the valence band's edge.", "In Ca_Hf–S_O(-1), S has left its site.", "Ca_Hf–S_O(-1) is never the lowest charge (a negative U), by at least 0.49 eV: 0 and -2 are equal at 2.74 eV from the valence band's edge.", "In HSE06, HISS and r²SCAN the carrier changes its orbital on the defect between the minima. The curves keep to one orbital, so barriers beyond that change are less sure.", "In DD-r²SCAN the curves leave out one or more points at or between the minima, from where the energy or slope breaks from their trend, so barriers beyond that are less sure."]}, "run_times": ["HSE06 relaxation and search for lower electronic states in our DFT code, 4 runs (144 atoms): 34 to 41 s each on one H100.", "HSE06 in our DFT code: both charges' relaxations, the points of both curves, and the searches for lower electronic states (144 atoms): 250 s on one H100.", "HSE06 relaxation of the perfect supercell, and band edges in the primitive cell, in our DFT code (144 atoms): 19 s on one H200.", "HSE06 electron–phonon couplings with the band edges in our DFT code (144 atoms): 173 s on one H100.", "DD-r²SCAN in our DFT code: both charges' relaxations, the points of both curves, and the searches for lower electronic states (144 atoms): 318 s on one H100.", "DD-r²SCAN relaxation of the perfect supercell, and band edges in the primitive cell, in our DFT code (144 atoms): 17 s on one H200.", "HISS in our DFT code: both charges' relaxations, the points of both curves, and the searches for lower electronic states (144 atoms): 326 s on one H100.", "HISS relaxation of the perfect supercell, and band edges in the primitive cell, in our DFT code (144 atoms): 49 s on one H200.", "r²SCAN in our DFT code: both charges' relaxations, the points of both curves, and the searches for lower electronic states (144 atoms): 1,401 s on 32 vCPUs (Intel Xeon 6975P-C).", "r²SCAN relaxation of the perfect supercell, and band edges in the primitive cell, in our DFT code (144 atoms): 20 s on 32 vCPUs (AMD EPYC)."]}